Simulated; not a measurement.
{"formula": "CoSb3", "space_group": "Im-3", "property": "the optical frequencies, with the atoms that move in each", "method": {"name": "lattice dynamics at Γ, starting from the crystal as relaxed in r²SCAN+D3", "program": "our DFT code", "run_in": "r²SCAN+D3", "as_run": ["Our DFT code calculated the vibrations at Γ by perturbation theory in r²SCAN+D3, for the relaxed crystal."], "in_general": "The harmonic frequencies at the zone centre of the primitive cell are calculated in the ground state's own method and magnetic order, for a metal or an insulator. They leave out the longitudinal shift, anharmonicity and the rest of the zone, so they can't show that a crystal is stable. Against 15 or more crystals' measurements, r²SCAN's and HSE06's highest frequency was typically 2 or 3% off, more if soft. Our DFT code gives the force constants, or VASP the forces on displaced atoms, from which our own scripts take them. The scripts impose the crystal's symmetry and the acoustic sum rule, and find the modes."}, "notes": ["Our DFT code calculated the vibrations at Γ by perturbation theory in r²SCAN+D3, for the relaxed crystal."], "values": {"lowest_optical_vibration_at_Γ_in_cm⁻¹": 83, "highest_vibration_at_Γ_without_the_longitudinal_shift_in_cm⁻¹": 277}, "structure": {"cell": {"a": 9.003}, "sites": [["Co", "8c", 0.25, 0.25, 0.25], ["Sb", "24g", 0, 0.1586, 0.3339]], "relaxed_in": "r²SCAN+D3", "starting_structure": "a measured one from the Crystallography Open Database"}, "notes_on_the_results": {"notes": ["Optical vibrations at Γ in cm⁻¹, each with the element that has the largest share of its kinetic energy: 83 (×3, 98% Sb), 88 (×3, 100% Sb), 114 (×3, 100% Sb), 117 (80% Sb), 124 (×3, 90% Sb), 136 (×2, 80% Sb), 138 (×2, 100% Sb), 149 (×3, 96% Sb), 156 (×3, 100% Sb), 157 (100% Sb), 181 (×3, 90% Sb), 184 (100% Sb), 184 (×3, 100% Sb), 192 (×2, 100% Sb), 250 (×3, 87% Co), 256 (80% Co), 260 (×3, 89% Co), 269 (×2, 80% Co), 277 (×3, 85% Co). In a polar crystal these are the transverse frequencies.", "Each element's frequency in cm⁻¹, if one of its atoms moved in every primitive cell, all in step, with the other atoms held, as a root mean square over sites and directions: Co 248 and Sb 148. The root mean square of all the frequencies at Γ, with the three acoustic ones as zero, is 178 cm⁻¹."]}, "run_times": {"this_calculation": ["Our DFT code, r²SCAN+D3 DFPT Γ-point phonons with their ground state (16 atoms, 5×5×5 k-mesh): 20 min on 16 vCPUs (AMD EPYC)."]}}